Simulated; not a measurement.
{"formula": "Y2Mg2Cu3", "space_group": "C2/m", "property": "electric field gradients and quadrupole couplings", "method": {"name": "r²SCAN", "program": "dft", "known_error": "In our tests on 74 crystals, 83 quadrupole couplings of various elements lay typically 10% from the measured ones, and within 25% four times in five, though small ones can be far off."}, "notes": ["The gradients are for atoms at rest. Vzz is the tensor's principal value of largest size. A coupling is the size of eQVzz/h, for the isotope's tabulated quadrupole moment Q (Stone, IAEA, INDC(NDS)-0833, 2021). A site's number counts its element's sites in the structure's order."], "caution": "Some of these results are doubtful; see the notes after them.", "values": {"sites": {"Y1": {"Vzz_1e21_V_per_m2": -5.01, "asymmetry": 0.28}, "Y2": {"Vzz_1e21_V_per_m2": 6.18, "asymmetry": 0.21}, "Mg1": {"Vzz_1e21_V_per_m2": 2.07, "asymmetry": 0.48, "isotope": "25Mg", "quadrupole_coupling_size_MHz": 9.97, "highest_NQR_line_MHz": 2.87}, "Mg2": {"Vzz_1e21_V_per_m2": 0.7, "asymmetry": 0.2, "isotope": "25Mg", "quadrupole_coupling_size_MHz": 3.37, "highest_NQR_line_MHz": 1.0}, "Cu1": {"Vzz_1e21_V_per_m2": 2.23, "asymmetry": 1.0, "isotope": "63Cu", "quadrupole_coupling_size_MHz": 11.9, "highest_NQR_line_MHz": 6.84}, "Cu2": {"Vzz_1e21_V_per_m2": 2.35, "asymmetry": 0.3, "Vzz_axis": "at 87° to its shortest bond (to Mg)", "isotope": "63Cu", "quadrupole_coupling_size_MHz": 12.5, "highest_NQR_line_MHz": 6.36}, "Cu3": {"Vzz_1e21_V_per_m2": 5.25, "asymmetry": 0.68, "Vzz_axis": "at 60° to its shortest bond (to Mg)", "isotope": "63Cu", "quadrupole_coupling_size_MHz": 27.9, "highest_NQR_line_MHz": 15.0}}}, "structure": {"cell": {"a": 14.318, "b": 4.441, "c": 11.42, "beta": 128.56}, "sites": [["Y", "4i", 0.0551, 0, 0.3909], ["Y", "4i", 0.3022, 0, 0.2291], ["Mg", "4i", 0.3315, 0, 0.7138], ["Mg", "4i", 0.4098, 0, 0.0359], ["Cu", "4i", 0.0556, 0, 0.1326], ["Cu", "4i", 0.1754, 0, 0.913], ["Cu", "4i", 0.2698, 0, 0.4478]], "relaxed_in": "r²SCAN", "starting_structure": "a calculated one from the Alexandria database"}, "ground_state": {"method": "r²SCAN", "program": "dft", "energy_above_hull_meV_per_atom": 95, "magnetic_order": "none"}, "notes_on_the_results": {"notes": ["By Löwdin's projections, Cu1's d orbitals hold 9.80 electrons, and dxy + dx²−y² − (dxz + dyz)/2 − dz² is +0.01, with z along the axis of Vzz; Cu2's d orbitals hold 9.75 electrons, and dxy + dx²−y² − (dxz + dyz)/2 − dz² is +0.01, with z along the axis of Vzz; Cu3's d orbitals hold 9.75 electrons, and dxy + dx²−y² − (dxz + dyz)/2 − dz² is +0.02, with z along the axis of Vzz. These counts move charge from anions to cations, so they compare only between sites with like neighbours, and to about 0.03 electron. A positive imbalance makes Vzz more positive, but uneven p orbitals, which aren't counted, often outweigh it.", "At Y1, Y2, Mg1 and Mg2, a coarser mesh of k-points may change the gradient by up to a quarter, or by 0.04 × 10²¹ V/m² where it is small.", "Where the asymmetry is near 1, Vzz's sign and axis say little."]}, "run_times": {"this_property": ["r²SCAN single point with electric field gradients, 2 runs (14 atoms): 22 s (375 k-points) and 46 s (756 k-points) on 16 vCPUs (Intel Xeon).", "r²SCAN single point (14 atoms, 375 k-points): 34 s on 16 vCPUs (Intel Xeon).", "Together these used 27 vCPU-minutes."]}}